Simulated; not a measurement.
{"formula": "BaMg2Sn2O7", "space_group": "I4/mmm", "property": "elastic stiffness", "method": {"name": "r²SCAN, from the stresses under strains of about 1% with the atoms relaxed, at 0 K", "program": "dft", "known_error": "In our tests of r²SCAN on semiconductors and insulators without moments, the bulk modulus was typically 6% from the measured one (167 crystals), and the shear modulus 4%, mostly too high (57)."}, "notes": ["The constants are the independent ones, in Voigt's notation, with x along a and y in the plane of a and b.", "The first three moduli are a polycrystal's, as Hill's means of Reuss's and Voigt's bounds, and they give the sound speeds and the Debye temperature. The hydrostatic bulk modulus is a single crystal's, in the limit of zero pressure. The minimum conductivity is Cahill's estimate of what vibrations alone would carry in the same solid fully disordered, at high temperature, and isn't the crystal's.", "An elastically stable crystal can still have unstable vibrations.", "The values leave out spin–orbit coupling.", "The remaining notes are on the crystal's structure and ground state.", "The gap of an oxide of Zn, Cd, In or tetravalent Sn in r²SCAN is often half the real one."], "values": {"bulk_modulus_GPa": 155, "shear_modulus_GPa": 97.3, "young_modulus_GPa": 241, "poisson_ratio": 0.24, "elastically_stable": true, "elastic_constants_GPa": {"C11": 296, "C12": 98.7, "C13": 89.4, "C33": 251, "C44": 95.8, "C66": 108}, "density_g_per_cm3": 6.01, "hydrostatic_bulk_modulus_GPa": 154, "bulk_modulus_bounds_GPa": [154, 155], "shear_modulus_bounds_GPa": [97.0, 97.5], "universal_anisotropy_index": 0.03, "bulk_over_shear_modulus": 1.59, "young_moduli_along_x_y_z_GPa": [247, 247, 211], "linear_compressibilities_along_x_y_z_per_TPa": [1.95, 1.95, 2.59], "longitudinal_sound_speed_km_per_s": 6.88, "transverse_sound_speed_km_per_s": 4.02, "mean_sound_speed_km_per_s": 4.46, "debye_temperature_K": 575, "minimum_lattice_thermal_conductivity_W_per_m_K": 1.6}, "structure": {"cell": {"a": 4.144, "c": 17.229}, "sites": [["Ba", "2a", 0, 0, 0], ["Mg", "4d", 0, 0.5, 0.25], ["Sn", "4e", 0, 0, 0.3826], ["O", "2b", 0, 0, 0.5], ["O", "4e", 0, 0, 0.2639], ["O", "8g", 0, 0.5, 0.1228]], "relaxed_in": "r²SCAN", "starting_structure": "a calculated one from the Alexandria database"}, "ground_state": {"method": "r²SCAN", "program": "dft", "energy_above_hull_meV_per_atom": 44, "magnetic_order": "none"}, "run_times": {"this_property": ["r²SCAN relaxation in a fixed cell for the elastic constants, 4 runs (12 atoms, 147 k-points): from 9 s (4 steps) to 13 s (5 steps) on 16 vCPUs (AMD EPYC), summing to 45 s.", "r²SCAN relaxation in a fixed cell for the elastic constants (12 atoms, 147 k-points, 2 steps): 8 s on 4 vCPUs (AMD EPYC).", "Together these used 13 vCPU-minutes."]}}